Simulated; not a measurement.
{"formula": "Li2BiPaO6", "space_group": "R-3", "property": "Bader charges", "method": {"name": "r²SCAN, with Bader's analysis of the density", "program": "our DFT code", "known_error": "In our tests on over 100 crystals, our DFT code's and VASP's mean charges of an element differed by 0.01 e in the median, and by about 0.3 e at most, in perchlorates, where our DFT code's match a calculation with all the electrons."}, "notes": ["A Bader charge is not an oxidation state: in a salt it's usually smaller, and in an alloy it also counts how the atoms share the space.", "Our own script averages the atoms' charges, and gives any maximum of the density on a bond between two like atoms of a non-metal or metalloid to those atoms.", "The values leave out spin–orbit coupling.", "The remaining notes are on the crystal's structure and ground state.", "Few compounds of Pa have been made, so a missing competing phase is likelier than usual.", "Where empty 5f levels set the gap, that in r²SCAN can be far narrower than a hybrid functional's, and we haven't tested it against measurement."], "structure": {"cell": {"a": 5.338, "c": 15.204}, "sites": [["Li", "6c", 0, 0, 0.285], ["Bi", "3a", 0, 0, 0], ["Pa", "3b", 0, 0, 0.5], ["O", "18f", 0.0028, 0.3568, 0.2552]], "relaxed_in": "r²SCAN", "starting_structure": "a calculated one from the Alexandria database"}, "values": {"mean_charges_e": {"Li": 0.9, "Bi": 2.64, "Pa": 3.02, "O": -1.24}, "mean_basin_volumes_Å3": {"Li": 3.2, "Bi": 12.4, "Pa": 15.8, "O": 15.1}}, "ground_state": {"method": "r²SCAN", "program": "our DFT code", "energy_above_hull_meV_per_atom": 25, "magnetic_order": "none"}, "run_times": {"this_property": ["Our DFT code, r²SCAN single point with Bader charges (10 atoms, 7×7×7 k-mesh): 8 s on 4 vCPUs (AMD EPYC)."]}}